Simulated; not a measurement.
{"defect": "a vacancy of O", "place": "2.3 Å from the electrode's outer plane at interface 2", "stack": "amorphous ZrO₂ between TiN(001) electrodes", "series": ["A vacancy of O, in a stack of amorphous ZrO₂ between TiN(001) electrodes, by its depth", "A vacancy of O at the interface, for amorphous ZrO₂ between electrodes, by the electrode"], "model": "The clean cell has 286 atoms and an area of 116 Å², with sides of 10.8 and 10.8 Å. It repeats the electrode and the oxide with no vacuum, so it's a shorted capacitor with two interfaces, whose outer planes of metal are 19.0 Å apart. The electrode is 5 atomic planes of rock-salt TiN(001). It has r²SCAN's lattice. The oxide has its exact formula, with no further oxygen for the electrode. So thin a glass lies partly in layers along the electrodes. The learned potential PET-MAD melted the oxide and cooled it over 19 ps to its bulk's density, with springs that kept the electrode whole and the layers from mixing. r²SCAN took the lowest of 2 such stacks, moved oxygen between its faces and its middle to let out a frozen charge, tried 28 local disturbances on it (none of the last round lowered it by over 0.06 eV), and relaxed its atoms and period. It is one model, and a real interface has many structures. A barrier comes from a straight line through the oxide's inner potentials, extended towards the metal, though in a glass they can bend. ", "method": "Plane-wave PAW DFT, with waves that fade out about a cutoff of 510 eV and end at 561, a shifted 2×2×1 k-mesh and 0.2 eV of Gaussian smearing, extrapolated to none. The meta-GGA r²SCAN relaxed all the atoms. The screened hybrid HSE06, the meta-GGA LAK and the GGA PBEsol are single points on its structures. Each functional's last run had a search for lower electronic states, and a free spin unless a note says otherwise. A hybrid gives the oxide the widest gap of these, and is the least suited to the metal. The learned potential PET-MAD relaxed 17 starts at this site. r²SCAN relaxed 3 of the resulting forms. Before r²SCAN's lowest form was chosen, another learned potential relaxed 64 distortions of the best so far, and r²SCAN relaxed 2 of the new forms that it gave. The lattice is the clean stack's. Every formation energy includes r²SCAN's step to a 4×4×1 mesh, which is +0.06 eV. The oxide's band edges are its bulk's in the same functional, lined up by the potential at its inner atoms. A glass's lie in the tails of its bands. The cell is neutral, so any charge on the defect comes from the electrodes, whose Fermi level sets it. Every value is for this cell's 8.6 × 10¹³ defects per cm², with no correction to a lone defect. Inside the oxide that density favours smaller charges, lowers a positive defect's levels and raises a negative one's. No value has vibrations or temperature.", "known_errors": "Against 10 measured barriers for electrons, in stacks with stoichiometric interfaces, HSE06 was 1.34 eV off on average (42% of their size), mostly too low. That failed our check, as it did no better between like cases than predicting no change. Against 8 measured barriers for electrons, in stacks with oxidised interfaces, HSE06 was 0.80 eV off on average (25% of their size), mostly too low. That failed our check, as it did no better between like cases than predicting no change. A defect's shift of the barrier had the measured sign in 9 of 9 cases in HSE06, as a median over sites, though 7 of those medians were under 0.1 eV. No formation energy or size of a shift was checked. Where this model's barriers differ from a real gate's, a defect inside the oxide can take another charge there, and its energy differs by about its charge times that. In r²SCAN, doubling the cell's area (at one k-point) lowered the formation energies of charged defects inside the oxide by 0.07 to 0.21 eV in HfO₂ (four cases, averaging 3.5% of their mean size) and by 0.4 to 0.5 eV in SiO₂ (three, 23%). It moved two in amorphous Al₂O₃ by −0.1 and +0.7 eV, the second of which had rebuilt the small cell's glass, and two at an interface by up to 0.06 eV. A harder search, from other random starts, agreed within 0.02 eV in 22 of 23 sampled cases, and lowered one O vacancy in a glass by 1.4 eV (23%). Both used only PET-MAD. Further starts from another learned potential lowered 5 of 50 cases by over 0.1 eV, by a median of 0.4 eV (19%) and up to 4.8, and the method says whether this case had those. No search annealed, so a lower form can still be missed, above all in a glass.", "notes": ["In r²SCAN N9 has left its own site and taken the O's, so the values include that move, and the vacancy is no longer at the place given.", "The barrier's shift is this form's, and not the defect's in general. In r²SCAN another form, in which no atom has left its site, is 0.83 eV higher, and at this cell's density shifts it by −0.01 eV instead of −0.28.", "In HSE06, LAK, r²SCAN and PBEsol the oxide's inner atoms hold a little charge at the Fermi level, in the tails of the electrode's states or in states of their own."], "conventions": "A formation energy exchanges atoms with O₂ molecules. Edges and peaks count from the Fermi level, and the near atoms' places from the defect, with z rising through the oxide from interface 1 to 2. The barrier runs from the Fermi level to the oxide's conduction edge. The bands' shift fades towards a far electrode because the two are shorted. The barrier's shift follows that of the bands back to the nearer interface, and a positive one raises the electrode's effective work function. A peak is one in the density of Kohn–Sham states on the oxide's atoms near the defect, between −5 and +2.8 eV, and isn't a charge transition level. An orbital of both spins that lay wholly on those atoms would count as two states. The energy of moving this site's O atom elsewhere is the vacancy's formation energy plus that of the O in its new place, in a separate cell with r²SCAN's structure, so the two don't interact. A negative scavenging energy means that the electrode's interior would take it. An O that is added at the interface often takes another's site and pushes that one along it or into the oxide, so its energy depends on this model's structure.", "the_site_in_the_clean_stack_in_r²SCAN": [{"atom": "O156", "bonds_angstrom": ["Zr 2.15", "Zr 2.19", "Ti 2.25", "Zr 2.30"], "bader_charge": -1.39}], "formation_energy_eV": {"HSE06": 5.0, "LAK": 5.5, "r²SCAN": 5.52, "PBEsol": 5.22}, "scavenging_energies_eV": {"between the electrode's inner atoms": {"HSE06": 6.57, "LAK": 7.46, "r²SCAN": 7.14, "PBEsol": 6.77}}, "electron_barrier_of_the_clean_interface_eV": {"HSE06": 1.02, "LAK": 0.59, "r²SCAN": 0.61, "PBEsol": 0.54}, "agreement_of_the_functionals": {"formation_energy": "the same sign in all, with a spread of 0.52 eV, or 10% of its mean size", "shift_of_the_barrier": "the same sign in all, with a spread of 0.29 eV, or 85% of its mean size"}, "relaxed_structure": {"r²SCAN": {"bonds_angstrom": {"Zr168": {"O278": 2.01, "N9": 2.11, "O272": 2.12, "O201": 2.12, "O216": 2.22}, "Zr223": {"O254": 1.96, "O151": 2.16, "O213": 2.18, "N9": 2.19, "O219": 2.29, "O174": 2.58, "O278": 2.63, "N10": 2.76}, "Ti14": {"N4": 1.98, "N10": 2.09, "N32": 2.12, "N3": 2.13, "N9": 2.14}, "Zr133": {"N9": 2.1, "O239": 2.14, "O232": 2.2, "O216": 2.23, "O257": 2.28, "O166": 2.3, "N3": 2.33}}, "distances_across_the_vacancy_angstrom": {"Zr168–Zr223": {"now": 3.3, "clean": 3.28}, "Zr168–Ti14": {"now": 3.45, "clean": 3.31}, "Zr168–Zr133": {"now": 3.23, "clean": 3.33}, "Zr223–Ti14": {"now": 3.4, "clean": 3.41}, "Ti14–Zr133": {"now": 3.18, "clean": 3.43}, "Zr223–Zr133": {"now": 4.08, "clean": 4.37}}, "new_bonds_between_host_atoms_angstrom": {"N9–Zr133": 2.1, "N9–Zr223": 2.19, "O151–Zr223": 2.16}, "broken_bonds_angstrom": {"N9–Ti13": 3.7, "N9–Ti20": 4.66, "N9–Ti21": 3.63, "N9–Ti43": 4.73, "O151–Zr167": 3.26}, "largest_move_of_a_host_atom_angstrom": {"within 5 Å": 2.8, "beyond": 0.31}, "near_atoms_angstrom": {"N9": [0.09, -0.08, 0.08], "Zr223": [-1.99, 0.23], "Zr133": [2.06, 0.54, -0.24], "Zr168": [0.27, -2.15, -0.24], "Ti14": [0.02, 0.29, 2.19], "O151": [-1.15, 1.54, -2.04], "O278": [-1.69, -2.26, 0.21], "O216": [2.41, -1.64, 0.12], "N10": [-2.0, -0.24, 2.17], "O272": [0.67, -1.82, -2.3], "N3": [2.14, 0.53, 2.09], "O257": [1.62, 1.38, -2.32], "O254": [-2.53, 1.92], "N4": [-0.34, 2.23, 2.29], "O239": [1.95, 2.64, 0.15], "O174": [-2.29, -1.74, -2.2], "Ti21": [-1.71, -2.34, 2.27], "O166": [3.35, -0.12, -2.02], "O219": [-3.96, -0.76, 0.08], "O213": [-3.54, 0.62, -2.04], "O201": [1.1, -4.09, 0.02], "O232": [4.17, 0.99, 0.22], "N32": [0.08, 0.15, 4.31]}}}, "other_minima_without_the_electronic_search": {"r²SCAN": [{"eV_higher": 0.56, "spin_in_the_oxide_muB": 0.6}, {"eV_higher": 0.66}, {"eV_higher": 0.83, "spin_in_the_oxide_muB": 0.5}]}, "electrons": {"HSE06": {"oxide_edges_nearest_the_defect_in_the_clean_stack_eV": {"valence": -4.05, "conduction": 1.02}, "those_edges_as_the_layer_of_defects_shifts_them_eV": {"valence": -4.41, "conduction": 0.65}, "peaks_that_it_adds_in_that_gap": [{"eV": -4.14, "state": "filled", "states_on_the_near_atoms": 0.8, "mostly_on": ["O151", "O254", "O278", "Zr168"]}], "bader_electrons_gained_by_the_electrode": 1.71, "bader_charges": {"Zr168": 2.37, "Zr223": 2.66, "Ti14": 1.79, "Zr133": 2.59}, "their_changes_from_the_clean_stack": {"Zr168": -0.24, "Zr223": -0.01, "Ti14": -0.15, "Zr133": 0.19}, "spin_on_the_near_atoms_muB": 0.0, "shift_of_the_oxide's_bands_eV_by_distance_from_that_interface": {"5 Å": -0.37, "7 Å": -0.36, "10 Å": -0.29, "12 Å": -0.19, "15 Å": -0.13}}, "LAK": {"oxide_edges_nearest_the_defect_in_the_clean_stack_eV": {"valence": -3.5, "conduction": 0.59}, "those_edges_as_the_layer_of_defects_shifts_them_eV": {"valence": -3.7, "conduction": 0.4}, "peaks_that_it_adds_in_that_gap": "none found", "bader_electrons_gained_by_the_electrode": 1.64, "bader_charges": {"Zr168": 2.38, "Zr223": 2.64, "Ti14": 1.82, "Zr133": 2.58}, "their_changes_from_the_clean_stack": {"Zr168": -0.23, "Zr223": -0.01, "Ti14": -0.13, "Zr133": 0.15}, "spin_on_the_near_atoms_muB": 0.0, "shift_of_the_oxide's_bands_eV_by_distance_from_that_interface": {"5 Å": -0.19, "7 Å": -0.15, "10 Å": -0.16, "12 Å": -0.09, "15 Å": -0.06}}, "r²SCAN": {"oxide_edges_nearest_the_defect_in_the_clean_stack_eV": {"valence": -3.39, "conduction": 0.61}, "those_edges_as_the_layer_of_defects_shifts_them_eV": {"valence": -3.59, "conduction": 0.41}, "peaks_that_it_adds_in_that_gap": "none found", "bader_electrons_gained_by_the_electrode": 1.58, "bader_charges": {"Zr168": 2.33, "Zr223": 2.61, "Ti14": 1.74, "Zr133": 2.54}, "their_changes_from_the_clean_stack": {"Zr168": -0.24, "Zr223": -0.01, "Ti14": -0.14, "Zr133": 0.15}, "spin_on_the_near_atoms_muB": 0.0, "shift_of_the_oxide's_bands_eV_by_distance_from_that_interface": {"5 Å": -0.2, "7 Å": -0.15, "10 Å": -0.16, "12 Å": -0.1, "15 Å": -0.06}}, "PBEsol": {"oxide_edges_nearest_the_defect_in_the_clean_stack_eV": {"valence": -2.94, "conduction": 0.54}, "those_edges_as_the_layer_of_defects_shifts_them_eV": {"valence": -3.12, "conduction": 0.37}, "peaks_that_it_adds_in_that_gap": "none found", "bader_electrons_gained_by_the_electrode": 1.49, "bader_charges": {"Zr168": 2.23, "Zr223": 2.49, "Ti14": 1.64, "Zr133": 2.42}, "their_changes_from_the_clean_stack": {"Zr168": -0.22, "Zr223": -0.01, "Ti14": -0.14, "Zr133": 0.13}, "spin_on_the_near_atoms_muB": 0.0, "shift_of_the_oxide's_bands_eV_by_distance_from_that_interface": {"5 Å": -0.18, "7 Å": -0.14, "10 Å": -0.14, "12 Å": -0.08, "15 Å": -0.05}}}, "run_times": ["search of the defect's forms with the learned potential PET-MAD, 5 runs (285 to 287 atoms): 109 to 339 s each on 16 vCPUs (AMD EPYC, Intel Xeon).", "relaxation with r²SCAN, 24 runs (285 to 287 atoms): 113 to 3,338 s each on 16 vCPUs (AMD EPYC, Intel Xeon).", "single point with r²SCAN, 6 runs (285 to 287 atoms): 1,053 to 3,621 s each on 16 vCPUs (AMD EPYC, Intel Xeon).", "relaxations with a learned potential, and not DFT, 5 runs (285 to 287 atoms): 9 to 13 s each on one shared H100.", "single point with r²SCAN, 6 runs (285 to 287 atoms): 358 to 1,244 s each on 32 vCPUs (AMD EPYC, Intel Xeon).", "single point with HSE06, 3 runs (285 to 286 atoms): 205 to 397 s each on one H200.", "single point with HSE06, 3 runs (285 to 287 atoms): 213 to 250 s each on one H100.", "single point with LAK, 6 runs (285 to 287 atoms): 1,335 to 4,115 s each on 16 vCPUs (AMD EPYC, Intel Xeon).", "single point with PBEsol, 6 runs (285 to 287 atoms): 703 to 1,649 s each on 16 vCPUs (AMD EPYC, Intel Xeon).", "survey of an interstitial's places with the learned potential PET-MAD, 2 runs (287 atoms): 127 to 164 s each on 16 vCPUs (AMD EPYC, Intel Xeon)."]}